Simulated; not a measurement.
{"formula": "BaCaInGa", "space_group": "F-43m", "property": "optical response and colour of a metal", "method": {"name": "r²SCAN", "program": "dft", "known_error": "In our tests on 21 metals, its reflectance near 633 nm missed the measured one by 4 percentage points in the median, but by 19 to 28 in copper, TiN and AuAl₂, and in an earlier test by 38 in VN."}, "notes": ["The spectrum is that of independent particles, without local fields or spin–orbit coupling. The free electrons' damping isn't calculated, but taken as 0.1 eV. The transitions between bands are smeared by 0.1 eV, and their lifetimes, which would smooth peaks and dips, are left out.", "A reflectance is a flat surface's at normal incidence, and the colour is that of its mirror reflection in daylight. They and ε are means over polarisations. The film is free-standing and has that mean ε, and the sunlight is AM1.5G. The sphere is far smaller than the wavelength, and a value for a range is a mean over photon energy. The dip is the lowest clear local minimum from 390 to 750 nm, and its place is only rough.", "The lowest plasmon is taken as the first energy at which ε₁ rises through zero with an ε₂ under 2, or under 5 if that zero is sharp. The strongest peak of energy loss can lie far higher. Over 8 eV ε₁ often grazes zero, so the plasmon can be many eV wide, and another zero could have counted. Its energy hasn't been tested against measurement."], "values": {"unscreened_plasma_energy_of_free_electrons_eV": 3.86, "lowest_plasmon_eV": 9.95, "interband_onset_eV": null, "reflectance_percent": {"450 nm": 67, "550 nm": 60, "633 nm": 63, "650 nm": 64}, "permittivity_at_633_nm": {"ε1": -8.5, "ε2": 13}, "dip_in_reflectance": {"wavelength_nm": 570, "reflectance_percent": 59}, "interband_ε2": {"0.5 eV": 85, "0.75 eV": 28, "1 eV": 20, "1.25 eV": 17, "1.5 eV": 19, "2 eV": 12, "3 eV": 5.0, "5 eV": 4.1}, "plasmonic_quality_−ε1/ε2_at_633_nm": 0.66, "colour_CIELAB": {"L*": 82, "a*": 2, "b*": -3, "C*": 4}, "sunlight_absorbed_by_an_opaque_piece_percent": 33, "daylight_through_a_10_nm_film_percent": 33, "absorption_of_a_small_sphere_in_water_um2_per_um3": {"400 to 700 nm": 28, "700 to 1350 nm": 6.5}, "mean_interband_ε2_from_800_to_2500_nm": 28}, "structure": {"cell": {"a": 7.966}, "sites": [["Ba", "4a", 0, 0, 0], ["Ca", "4b", 0.5, 0.5, 0.5], ["In", "4c", 0.25, 0.25, 0.25], ["Ga", "4d", 0.75, 0.75, 0.75]], "relaxed_in": "r²SCAN", "starting_structure": "a calculated one from the Alexandria database"}, "ground_state": {"method": "r²SCAN", "program": "dft", "energy_above_hull_meV_per_atom": 125, "magnetic_order": "none"}, "notes_on_the_results": {"notes": ["The mean ε₁ first rises through zero at 3.96 eV, but with an ε₂ of 4.3 that is too damped to count as a plasmon. With such a loss a zero counts only if its width is under a fifth of its energy, and this one's width is 3.47 eV. The lowest zero that is sharp, or has little loss, is the plasmon at 9.95 eV.", "Up to 8 eV, the mean ε₂ of the transitions between bands has a local peak of 6.0 at 4.7 eV. It is already over 1 at 0.3 eV, the lowest energy that is looked at, so no onset is given. A clear window, in which it stays under 1 just above the plasmon, is looked for only where the plasmon lies under 5 eV.", "Between 0.5 and 5 eV, a small sphere of it in water absorbs with its most prominent peak at 3.56 eV, where its cross-section for each volume is 106 μm² per μm³ and ε is −2.7 + 3.4i. By 5 eV that cross-section has risen further, to 128. The sphere's plasmon needs ε₁ near −3.5 and a small ε₂."]}, "run_times": {"this_property": ["r²SCAN single point with independent-particle optics (4 atoms, 8×8×8 k-mesh, 69 bands, k·p interpolation between the k-points): 33 s on 4 vCPUs (AMD EPYC)."]}}